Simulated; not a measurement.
{"formula": "Ba2Sr3Nb10O30", "space_group": "P1", "property": "band gap", "method": {"name": "HSE06, without phonons or spin–orbit coupling, but for the values that name the coupling", "program": "dft", "known_error": "In our tests on 25 oxides of early transition metals to which it gave 2 to 4 eV, HSE06 missed the measured gap, mostly an edge of absorption, by 0.4 eV on average, and was usually too wide."}, "notes": ["HSE06's band edges were sought on its k-mesh, at points where the ground state's bands lie at or near their edges, and where its own levels pointed to a narrower gap. So a place that symmetry doesn't fix is usually taken from those bands, and is only rough.", "Coordinates of k are in the reciprocal axes of the conventional cell."], "caution": "The crystal's structure or ground state is in some doubt; see the notes after the results.", "structure": {"cell": {"a": 3.946, "b": 12.626, "c": 12.614, "alpha": 89.54, "beta": 90.14, "gamma": 90.08}, "sites": [["Ba", "1a", -0.013, -0.0042, 0.0012], ["Ba", "1a", -0.012, 0.8129, 0.4741], ["Sr", "1a", -0.0145, 0.1608, 0.6665], ["Sr", "1a", -0.0124, 0.6671, 0.1643], ["Sr", "1a", -0.0128, 0.4484, 0.8025], ["Nb", "1a", 0.4835, 0.8805, 0.2363], ["Nb", "1a", 0.4819, 0.2328, 0.8792], ["Nb", "1a", 0.4925, 0.9448, 0.7377], ["Nb", "1a", 0.492, 0.7389, 0.9485], ["Nb", "1a", 0.5004, 0.0845, 0.4526], ["Nb", "1a", 0.5045, 0.4553, 0.0777], ["Nb", "1a", 0.4988, 0.5832, 0.3701], ["Nb", "1a", 0.4918, 0.3707, 0.5813], ["Nb", "1a", 0.5123, 0.654, 0.6632], ["Nb", "1a", 0.5217, 0.1787, 0.1753], ["O", "1a", 0.4775, 0.5042, 0.6795], ["O", "1a", 0.473, 0.6613, 0.8253], ["O", "1a", 0.4737, 0.3058, 0.7385], ["O", "1a", 0.4731, 0.6121, 0.0371], ["O", "1a", 0.4726, 0.0312, 0.61], ["O", "1a", 0.4737, 0.7369, 0.3124], ["O", "1a", 0.473, 0.8114, 0.1046], ["O", "1a", 0.4751, 0.1015, 0.8106], ["O", "1a", 0.4733, 0.1646, 0.3269], ["O", "1a", 0.4743, 0.3283, 0.159], ["O", "1a", 0.4766, 0.6675, 0.514], ["O", "1a", 0.4765, 0.8195, 0.6617], ["O", "1a", 0.4752, 0.1615, 0.014], ["O", "1a", 0.4744, 0.2298, 0.5367], ["O", "1a", 0.4765, 0.5345, 0.2314], ["O", "1a", 0.4761, 0.0144, 0.1661], ["O", "1a", 0.475, 0.4541, 0.4569], ["O", "1a", 0.473, 0.8868, 0.8873], ["O", "1a", 0.478, 0.396, 0.9396], ["O", "1a", 0.4764, 0.9469, 0.3921], ["O", "1a", 0.9747, 0.0839, 0.4742], ["O", "1a", 0.9758, 0.3697, 0.6058], ["O", "1a", 0.976, 0.4743, 0.081], ["O", "1a", 0.9766, 0.6014, 0.3721], ["O", "1a", 0.9737, 0.7537, 0.9691], ["O", "1a", 0.976, 0.8721, 0.2503], ["O", "1a", 0.9747, 0.9648, 0.7509], ["O", "1a", 0.9766, 0.2498, 0.8746], ["O", "1a", 0.9813, 0.6614, 0.6694], ["O", "1a", 0.9796, 0.1649, 0.164]], "relaxed_in": "r²SCAN", "starting_structure": "a calculated one from the Materials Project"}, "values": {"band_gap_eV": 3.62, "gap_type": "indirect", "valence_top_at": "zone-boundary point k = (0.5, 0, 0)", "conduction_bottom_at": "near k = (0, 0.25, 0.25)", "least_direct_gap_eV": 4.17, "least_direct_gap_at": "near k = (0, 0.2, 0.39)", "band_gap_with_spin_orbit_eV": 3.61}, "measured": ["Measured on Ba0.4Sr0.6Nb2O6 (tetragonal tungsten bronze, P4bm): band gap 3.35 eV (ceramic, UV-visible absorption).", "Measured on Sr0.6Ba0.4Nb2O6 (alloy, tetragonal tungsten bronze, P4bm): optical gap 3.85 eV (single crystal, spectroscopic ellipsometry)."], "ground_state": {"method": "r²SCAN", "program": "dft", "energy_above_hull_meV_per_atom": 32, "band_gap_eV": 2.67, "magnetic_order": "none"}, "notes_on_the_results": {"notes": ["The gap with spin–orbit coupling is HSE06's, less the 0.01 eV that the coupling takes from the gap in r²SCAN on this structure.", "The remaining notes are on the crystal's structure and ground state.", "The crystal's relaxation moved far from the starting structure."]}, "run_times": {"this_property": ["HSE06 single point with band energies (45 atoms, 20 k-points, bands at 7 k-points): 75 s on 32 vCPUs (AMD EPYC).", "r²SCAN+SOC single point with band energies (45 atoms, 16 k-points, with a search for the band edges over many further k-points): 9.0 min on 16 vCPUs (Intel Xeon).", "Together these used 3.1 vCPU-hours.", "Of these, the runs added for a study of the band edges with spin–orbit coupling (methods run: r²SCAN+SOC) used 2.4 vCPU-hours.", "A calculation may also rest on runs that weren't added for it."]}}